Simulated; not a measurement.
{"formula": "Gd2W2O7", "space_group": "I4_1/a", "property": "magnetic ordering temperature, exchange couplings and magnons", "method": {"name": "r²SCAN+U (U = 3 eV on W) fit to collinear orders' energies, with a classical Monte Carlo", "program": "The DFT code and UppASD 6.0.2", "known_error": "On oxides and fluorides with a U it was mostly too low, and came within a quarter of the measured ordering temperature for 7 of 9 in our first test but only 1 of 11 in a second, where it gave 0.1 to 2 times the measured one, and it was far too high for a ferromagnetic iodide."}, "notes": ["These values belong to the calculated collinear order, which may well not be the real one, and another order would have others.", "The couplings are from the energies of collinear orders, with the relaxed crystal held. 11 runs were made, in cells of up to 22 atoms. The k-meshes have 27 points.", "The model leaves out anisotropy, which can hold a collinear order against a small gain.", "The Curie–Weiss temperature is much rougher than an ordering temperature, and can have the wrong sign where couplings compete.", "A coupling's neighbours are the number of such pairs that an atom of its first site has, on average.", "With a U the couplings and magnons may still be too strong. Classical spins order too low, which can hide that in the temperature.", "The values leave out spin–orbit coupling.", "The remaining notes are on the crystal's structure and ground state.", "The gap in r²SCAN+U may be too narrow, but a U on Mo or W can also open a gap in a crystal that is really a metal.", "The magnetic orders were compared without spin–orbit coupling, which is strong on W, and can change which is lowest.", "r²SCAN+U can choose the wrong magnetic order, or give one to a crystal that really has none.", "With a U, an order of the d orbitals can distort a crystal far more than it really does."], "caution": "Some of these results are doubtful; see the notes after them.", "structure": {"origin_choice": 2, "cell": {"a": 7.36, "c": 10.382}, "sites": [["Gd", "8c", 0, 0, 0], ["W", "8d", 0, 0, 0.5], ["O", "4a", 0, 0.25, 0.125], ["O", "8e", 0, 0.25, 0.4142], ["O", "16f", 0.209, 0.0348, 0.6332]], "relaxed_in": "r²SCAN+U (U = 3 eV on W)", "starting_structure": "a guess, made by putting other elements into another crystal's structure, and relaxing or resizing it with learned potentials"}, "values": {"curie_temperature_K": null, "mean_field_temperature_K": 139, "curie_weiss_temperature_K": 5.7, "model_keeps_the_order": false, "magnon_bandwidth_meV": null, "mean_spins_with_what_they_induce_μB": {"Gd": 7.0, "W": 2.0}, "chief_couplings": [{"pair": "Gd–Gd", "distance_Å": 3.68, "neighbours": 4, "J_meV": -0.65}, {"pair": "Gd–Gd", "distance_Å": 3.68, "neighbours": 2, "J_meV": -0.62}, {"pair": "Gd–W", "distance_Å": 3.68, "neighbours": 2, "J_meV": 1.34}, {"pair": "Gd–W", "distance_Å": 3.68, "neighbours": 2, "J_meV": 1.05}, {"pair": "Gd–W", "distance_Å": 3.68, "neighbours": 2, "J_meV": -0.15}, {"pair": "W–W", "distance_Å": 3.68, "neighbours": 4, "J_meV": 6.74}, {"pair": "W–W", "distance_Å": 3.68, "neighbours": 2, "J_meV": 4.27}]}, "ground_state": {"method": "r²SCAN+U", "program": "dft", "energy_above_hull_meV_per_atom": 39, "magnetic_order": "ferromagnetic", "kind_of_order_is_decided_in_this_method": false}, "notes_on_the_results": {"notes": ["They are fitted to E = −Σ J e·e over pairs of unit vectors, so a positive J favours parallel spins. There are 7 couplings, out to 3.7 Å, which take in those of longer bonds. The fit misses the energies by 0.00 meV per spin, where those energies span 16 meV per spin.", "All of one atom's couplings add up to: Gd +0.61, W +40.0 meV.", "Cooled in UppASD, the model ends in a spiral or canted state, 0.04 meV per spin below this order. That gain is 0.4% of the cooled state's energy. In that state the Gd–W pairs at 3.68 Å that are parallel in this order have a mean cosine of +0.83, and the Gd–Gd pairs at 3.68 Å that are parallel in this order have a mean cosine of +0.57.", "In a classical Monte Carlo (UppASD) the cooled state orders at 83 K, against 139 K in mean field. Since that state isn't the collinear order that was calculated, only the mean-field figure, which is nearly the same for both, is given as a value.", "With the same couplings, quantum spins that all had one S would have mean-field and Curie–Weiss temperatures (S + 1)/S times as large as these classical ones. But the model's moments differ in size, and if the real spins do too, no such factor holds.", "The remaining notes are on the crystal's structure and ground state.", "The crystal's relaxation began in space group Fd-3m with 22 atoms in the primitive cell, and didn't keep that symmetry.", "The lowest calculated mixture of competing phases rests on the fitted energy of W, with which that metal's compounds are usually off by 0.1 eV for each of its atoms, and seldom by over 0.3. Alloys and other metal-rich compounds of W are left out in r²SCAN+U, and one of them might lower the mixture.", "The magnetic order is undecided, since the lowest states are too close to rank with confidence."]}, "run_times": {"this_property": ["r²SCAN+U single point, 5 runs (22 atoms, 3×3×3 k-mesh, spin-polarised): 12 to 19 s each on 4 vCPUs (AMD EPYC), summing to 81 s.", "r²SCAN+U single point, 6 runs (22 atoms, 3×3×3 k-mesh, spin-polarised): 9 to 12 s each on 16 vCPUs (AMD EPYC), summing to 66 s.", "UppASD, classical Heisenberg Monte Carlo temperature scan with the model's ground state (8 spins and 48 couplings per cell, supercells of some thousands of spins): 26 s on 16 vCPUs (AMD EPYC).", "Together these used 30 vCPU-minutes."]}}